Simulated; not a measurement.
{"material": "YGa₂ on AlN(000-1)", "family": "contacts to nitride semiconductors", "design": {"semiconductor": "AlN", "face": "(000-1)", "contact": "YGa2"}, "name": "YGa₂ on AlN(000-1)", "semiconductor": "AlN", "semiconductor_face": "(000-1)", "contact": "YGa2", "contact_structure": "relaxed from COD 1523117", "contact_space_group": "P6/mmm", "spin": "none, so any magnetic order is left out", "terminating_element": null, "segregated_element": null, "method": "Periodic cells of alternating semiconductor and contact, each with two interfaces and its own orientation of the contact, which takes the strain. The learned potential PET-MAD chose each cell's endings and arrangement. Our DFT code then relaxed all but the semiconductor's middle in r²SCAN (PAW, 480 eV). A barrier joins r²SCAN's Fermi level to the bulk's HSE06 band edges through the electrostatic potential in that middle, with spin–orbit coupling in the valence edge. It is the named face's, and the interface energy is the mean of that face's and the opposite one's. The interface energy is against the bulk semiconductor and the strained contact, whose strain energy is the learned potential's, at the chemical potentials given, which are in the middle of any range that is left free, and against the pure element for any added atoms. That with no reservoir has each cell at the potentials that favour it least, of those that the two crystals allow. A relaxation has settled once its forces are under 0.12 eV/Å and the next step promises under 0.03 eV, or once they are under 0.35 eV/Å and two steps have gained under 0.03 eV.", "check_against_measurements": {"summary": "This method failed its comparison with measurements on such contacts. Against published electron barriers of 13 contacts on GaN and AlN, it was 1.16 eV off (root mean square), though studies of n-type and p-type layers differ by more than that among themselves. Within one study, the difference between two contacts was 1.00 eV off, which is worse than the 0.42 eV of predicting none. AlGaN₂, BN, most compounds and interface energies are unchecked. That comparison came before the search was made to favour stoichiometric faces, and a rerun of most of its cases was still worse than predicting none. The calculated gaps of GaN and AlN are 3.15 and 5.61 eV, against a measured 3.43 (Liu et al., MRS Proceedings) and 6.02 (Physical Review B 82, 075208, 2010). So these values are this method's, and aren't known to be a real contact's.", "properties": {}}, "notes": ["on this polar face the barrier is rough, as the potential's slope in the semiconductor's middle is followed in a straight line to the face", "every interface is clean and at 0 K; the search lets the outer 3 to 4 Å of each crystal mix, which for a reactive metal can take up most or all of the contact, as that may be only 11 Å thick", "the search is short and can miss the lowest arrangement, and the barriers have no image lowering or band bending", "the k-mesh is shifted to leave out the zone's centre, so states at a band's very edge aren't sampled; a negative barrier means that the Fermi level lies in the band, and its size is rough", "VASP supplied the band edges' small steps from the k-mesh to the true extrema, and the spin–orbit shift", "in choosing the cells, any more or less N than a stoichiometric face has was priced at whichever end of the semiconductor's range of chemical potentials favours it least", "the search could add or remove outer atoms, so the element that meets the contact needn't be the one that usually ends this face"], "electron_barrier_eV": 2.34, "hole_barrier_eV": 3.27, "hse06_band_gap_eV": 5.61, "interface_energy_J_per_m2": 1.7, "interface_energy_with_no_reservoir_J_per_m2": 1.93, "values_are": "means over the cells", "cells_without_a_result": 0, "barrier_standard_error_eV": 0.16, "barrier_standard_error_is": "from the 0.27 eV by which such a contact's cells usually scatter", "chemical_potentials_against_the_elements_eV": {"Al": -1.63, "N": -1.63, "Y": -1.18, "Ga": -0.59}, "cells": [{"contact_face": "(0001)", "contact_strains_percent": [-1.6, -1.6], "area_angstrom2": 58.5, "formula": "Al63Ga32N63Y16", "electron_barrier_eV": 2.37, "hole_barrier_eV": 3.24, "interface_energy_J_per_m2": 1.55, "rough_electron_barrier_at_the_opposite_face_eV": 2.47, "k_mesh": [4, 4, 1], "largest_force_eV_per_angstrom": 0.058, "relaxation_settled": true, "thickest_mixed_layer_angstrom": 0.0, "contact_atoms": 48, "contact_atoms_over_3.6_angstrom_from_the_semiconductors": 36, "structure_from_the_learned_potential": {"lattice_angstrom": [[6.212, 5.38, 0.0], [-7.765, 2.69, 0.0], [3.869, 0.461, 39.819]], "species": ["Y", "Y", "Y", "Y", "Ga", "Ga", "Ga", "Ga", "Ga", "Ga", "Ga", "Ga", "Al", "Al", "Al", "Al", "Al", "Al", "Al", "N", "N", "N", "N", "N", "N", "N", "Al", "Al", "Al", "Al", "Al", "Al", "Al", "N", "N", "N", "N", "N", "N", "N", "Al", "Al", "Al", "Al", "Al", "Al", "Al", "N", "N", "N", "N", "N", "N", "N", "Al", "Al", "Al", "Al", "Al", "Al", "Al", "N", "N", "N", "N", "N", "N", "N", "Al", "Al", "Al", "Al", "Al", "Al", "Al", "N", "N", "N", "N", "N", "N", "N", "Al", "Al", "Al", "Al", "Al", "Al", "Al", "N", "N", "N", "N", "N", "N", "N", "Al", "Al", "Al", "Al", "Al", "Al", "Al", "N", "N", "N", "N", "N", "N", "N", "Al", "Al", "Al", "Al", "Al", "Al", "Al", "N", "N", "N", "N", "N", "N", "N", "Al", "Al", "Al", "Al", "Al", "Al", "Al", "N", "N", "N", "N", "N", "N", "N", "Y", "Y", "Y", "Y", "Ga", "Ga", "Ga", "Ga", "Ga", "Ga", "Ga", "Ga", "Y", "Y", "Y", "Y", "Ga", "Ga", "Ga", "Ga", "Ga", "Ga", "Ga", "Ga", "Y", "Y", "Y", "Y", "Ga", "Ga", "Ga", "Ga", "Ga", "Ga", "Ga", "Ga"], "cartesian_positions_angstrom": [[-6.212, 3.584, -14.966], [-3.12, 6.22, -14.911], [-2.276, 2.254, -14.91], [0.735, 4.971, -14.912], [-0.761, 0.329, -12.944], [2.216, 3.18, -12.944], [-4.564, 1.868, -12.939], [3.103, 5.378, -12.959], [-3.922, 4.135, -12.812], [-0.068, 2.606, -12.808], [-0.672, 6.71, -12.811], [-1.553, 4.484, -12.688], [1.549, 2.703, -10.278], [3.106, 5.38, -10.296], [-4.644, 2.687, -10.276], [-1.559, 8.059, -10.278], [-3.103, 5.306, -10.219], [-1.489, 2.727, -10.214], [-0.064, 5.415, -10.217], [-6.21, 3.586, -9.713], [3.127, 3.577, -9.695], [-1.554, 0.917, -9.695], [1.535, 6.262, -9.694], [-3.085, 3.535, -9.62], [0.036, 3.629, -9.62], [-1.607, 6.285, -9.62], [-6.212, 3.587, -7.768], [3.111, 3.584, -7.756], [-1.553, 0.901, -7.756], [1.549, 6.273, -7.755], [-3.104, 3.571, -7.714], [0.013, 3.596, -7.714], [-1.567, 6.282, -7.715], [3.107, 5.379, -7.196], [-0.0, 0.011, -7.184], [1.564, 2.684, -7.184], [-4.668, 2.683, -7.184], [-1.542, 2.687, -7.17], [-3.113, 5.372, -7.17], [-0.002, 5.39, -7.169], [-4.663, 2.687, -5.265], [-3.109, 5.379, -5.257], [-1.55, 2.686, -5.257], [0.003, 5.383, -5.256], [0.001, 0.005, -5.265], [1.558, 2.687, -5.265], [3.107, 5.379, -5.27], [-6.212, 3.586, -4.688], [3.104, 3.588, -4.688], [-3.107, 3.584, -4.691], [-1.554, 6.278, -4.691], [-1.554, 0.894, -4.688], [0.003, 3.586, -4.691], [1.556, 6.276, -4.688], [-6.212, 3.586, -2.781], [3.106, 3.586, -2.781], [-3.106, 3.586, -2.781], [-1.553, 6.276, -2.781], [-1.553, 0.897, -2.781], [0.0, 3.586, -2.781], [1.553, 6.276, -2.781], [-4.659, 2.69, -2.193], [-3.106, 5.38, -2.193], [-1.553, 2.69, -2.193], [0.0, 5.38, -2.193], [0.0, 0.0, -2.193], [1.553, 2.69, -2.193], [3.106, 5.38, -2.193], [-4.659, 2.69, -0.294], [-3.106, 5.38, -0.294], [-1.553, 2.69, -0.294], [0.0, 5.38, -0.294], [0.0, 0.0, -0.294], [1.553, 2.69, -0.294], [3.106, 5.38, -0.294], [-6.212, 3.586, 0.294], [3.106, 3.586, 0.294], [-3.106, 3.586, 0.294], [-1.553, 6.276, 0.294], [-1.553, 0.897, 0.294], [0.0, 3.586, 0.294], [1.553, 6.276, 0.294], [-6.212, 3.586, 2.193], [3.106, 3.586, 2.193], [-3.106, 3.586, 2.193], [-1.553, 6.276, 2.193], [-1.553, 0.897, 2.193], [0.0, 3.586, 2.193], [1.553, 6.276, 2.193], [-4.659, 2.69, 2.781], [-3.106, 5.38, 2.781], [-1.553, 2.69, 2.781], [0.0, 5.38, 2.781], [0.0, 0.0, 2.781], [1.553, 2.69, 2.781], [3.106, 5.38, 2.781], [-4.654, 2.69, 4.676], [-3.102, 5.378, 4.67], [-1.554, 2.687, 4.676], [0.001, 5.383, 4.67], [-0.002, -0.002, 4.67], [1.554, 2.69, 4.669], [3.105, 5.383, 4.676], [-6.215, 3.582, 5.268], [3.11, 3.585, 5.267], [-3.103, 3.591, 5.29], [-1.553, 6.276, 5.287], [-1.55, 0.892, 5.29], [-0.001, 3.59, 5.268], [1.547, 6.276, 5.29], [-6.205, 3.573, 7.144], [3.114, 3.598, 7.143], [-0.015, 3.588, 7.144], [-1.553, 6.276, 7.175], [-3.093, 3.597, 7.184], [1.538, 6.282, 7.183], [-1.55, 0.881, 7.184], [1.554, 2.689, 7.716], [3.087, 5.375, 7.769], [-4.653, 2.707, 7.771], [-1.54, 2.676, 7.771], [-3.109, 5.406, 7.806], [-1.528, 8.059, 7.806], [-0.021, 5.363, 7.806], [1.557, 2.687, 9.548], [3.022, 5.391, 9.65], [-4.605, 2.755, 9.652], [-1.521, 2.613, 9.654], [-7.707, 2.698, 9.695], [-3.141, 5.43, 9.694], [-0.021, 5.322, 9.695], [-1.569, 0.823, 10.25], [-3.036, 3.614, 10.251], [1.495, 6.324, 10.252], [0.012, 3.521, 10.365], [3.047, 3.611, 10.366], [-6.162, 3.623, 10.367], [-1.551, 6.277, 10.512], [0.511, 6.942, 12.184], [-2.042, 4.152, 12.198], [4.586, 5.072, 12.196], [1.537, 2.699, 12.235], [-3.117, 1.798, 13.989], [0.08, 4.562, 14.207], [-7.107, 3.189, 14.206], [-3.878, 5.719, 14.209], [-4.723, 3.514, 14.49], [-0.829, 2.334, 14.494], [2.412, 4.929, 14.493], [-1.565, 6.284, 14.587], [0.792, 6.715, 16.451], [4.646, 5.421, 16.453], [-2.37, 4.027, 16.452], [1.541, 2.697, 16.432], [-3.118, 1.802, 18.386], [2.317, 4.936, 18.729], [-7.0, 3.144, 18.374], [-1.565, 6.284, 18.738], [-0.014, 4.492, 18.376], [-0.786, 2.25, 18.732], [-3.893, 5.838, 18.376], [-4.674, 3.597, 18.732], [0.767, 6.738, 20.662], [4.646, 5.384, 20.662], [-2.341, 4.044, 20.661], [1.536, 2.702, 20.663], [-3.105, 1.803, 22.62], [2.316, 4.942, 22.905], [-7.002, 3.148, 22.609], [-1.581, 6.297, 22.94], [-0.019, 4.506, 22.62], [-0.773, 2.259, 22.937], [-3.904, 5.827, 22.621], [-4.674, 3.578, 22.94]]}, "structure_relaxed_in_r2scan": {"lattice_angstrom": [[6.212, 5.38, 0.0], [-7.765, 2.69, 0.0], [3.847, 0.446, 39.544]], "species": ["Y", "Y", "Y", "Y", "Ga", "Ga", "Ga", "Ga", "Ga", "Ga", "Ga", "Ga", "Al", "Al", "Al", "Al", "Al", "Al", "Al", "N", "N", "N", "N", "N", "N", "N", "Al", "Al", "Al", "Al", "Al", "Al", "Al", "N", "N", "N", "N", "N", "N", "N", "Al", "Al", "Al", "Al", "Al", "Al", "Al", "N", "N", "N", "N", "N", "N", "N", "Al", "Al", "Al", "Al", "Al", "Al", "Al", "N", "N", "N", "N", "N", "N", "N", "Al", "Al", "Al", "Al", "Al", "Al", "Al", "N", "N", "N", "N", "N", "N", "N", "Al", "Al", "Al", "Al", "Al", "Al", "Al", "N", "N", "N", "N", "N", "N", "N", "Al", "Al", "Al", "Al", "Al", "Al", "Al", "N", "N", "N", "N", "N", "N", "N", "Al", "Al", "Al", "Al", "Al", "Al", "Al", "N", "N", "N", "N", "N", "N", "N", "Al", "Al", "Al", "Al", "Al", "Al", "Al", "N", "N", "N", "N", "N", "N", "N", "Y", "Y", "Y", "Y", "Ga", "Ga", "Ga", "Ga", "Ga", "Ga", "Ga", "Ga", "Y", "Y", "Y", "Y", "Ga", "Ga", "Ga", "Ga", "Ga", "Ga", "Ga", "Ga", "Y", "Y", "Y", "Y", "Ga", "Ga", "Ga", "Ga", "Ga", "Ga", "Ga", "Ga"], "cartesian_positions_angstrom": [[-6.185, 3.587, -14.865], [-3.086, 6.265, -14.795], [-2.301, 2.266, -14.788], [0.774, 4.954, -14.783], [-0.739, 0.392, -12.907], [2.274, 3.166, -12.895], [-4.588, 1.845, -12.888], [3.126, 5.386, -12.86], [-3.898, 4.101, -12.749], [-0.022, 2.64, -12.734], [-0.692, 6.731, -12.743], [-1.535, 4.49, -12.726], [1.559, 2.698, -10.301], [3.102, 5.379, -10.287], [-4.651, 2.679, -10.303], [-1.562, 8.07, -10.301], [-3.109, 5.314, -10.265], [-1.49, 2.721, -10.268], [-0.06, 5.412, -10.263], [-6.21, 3.586, -9.706], [3.129, 3.574, -9.673], [-1.556, 0.921, -9.678], [1.528, 6.261, -9.675], [-3.085, 3.537, -9.645], [0.036, 3.626, -9.639], [-1.606, 6.286, -9.641], [-6.211, 3.586, -7.787], [3.111, 3.581, -7.768], [-1.552, 0.904, -7.77], [1.545, 6.274, -7.769], [-3.102, 3.572, -7.748], [0.011, 3.595, -7.745], [-1.567, 6.28, -7.746], [3.106, 5.379, -7.182], [0.0, 0.008, -7.175], [1.559, 2.684, -7.173], [-4.665, 2.687, -7.175], [-1.544, 2.69, -7.164], [-3.11, 5.37, -7.164], [-0.006, 5.387, -7.164], [-4.662, 2.688, -5.273], [-3.108, 5.378, -5.267], [-1.551, 2.688, -5.267], [-0.0, 5.382, -5.267], [-0.0, 0.004, -5.273], [1.556, 2.688, -5.272], [3.106, 5.38, -5.276], [-6.212, 3.586, -4.68], [3.106, 3.588, -4.68], [-3.107, 3.584, -4.681], [-1.554, 6.278, -4.681], [-1.554, 0.896, -4.68], [0.002, 3.586, -4.681], [1.554, 6.276, -4.68], [-6.212, 3.586, -2.781], [3.106, 3.586, -2.781], [-3.106, 3.586, -2.781], [-1.553, 6.276, -2.781], [-1.553, 0.897, -2.781], [0.0, 3.586, -2.781], [1.553, 6.276, -2.781], [-4.659, 2.69, -2.193], [-3.106, 5.38, -2.193], [-1.553, 2.69, -2.193], [0.0, 5.38, -2.193], [0.0, 0.0, -2.193], [1.553, 2.69, -2.193], [3.106, 5.38, -2.193], [-4.659, 2.69, -0.294], [-3.106, 5.38, -0.294], [-1.553, 2.69, -0.294], [0.0, 5.38, -0.294], [0.0, 0.0, -0.294], [1.553, 2.69, -0.294], [3.106, 5.38, -0.294], [-6.212, 3.586, 0.294], [3.106, 3.586, 0.294], [-3.106, 3.586, 0.294], [-1.553, 6.276, 0.294], [-1.553, 0.897, 0.294], [0.0, 3.586, 0.294], [1.553, 6.276, 0.294], [-6.212, 3.586, 2.193], [3.106, 3.586, 2.193], [-3.106, 3.586, 2.193], [-1.553, 6.276, 2.193], [-1.553, 0.897, 2.193], [0.0, 3.586, 2.193], [1.553, 6.276, 2.193], [-4.659, 2.69, 2.781], [-3.106, 5.38, 2.781], [-1.553, 2.69, 2.781], [0.0, 5.38, 2.781], [0.0, 0.0, 2.781], [1.553, 2.69, 2.781], [3.106, 5.38, 2.781], [-4.654, 2.69, 4.684], [-3.102, 5.378, 4.677], [-1.555, 2.686, 4.685], [-0.0, 5.383, 4.677], [-0.003, -0.002, 4.677], [1.553, 2.69, 4.678], [3.104, 5.383, 4.685], [-6.214, 3.583, 5.258], [3.111, 3.586, 5.257], [-3.102, 3.592, 5.28], [-1.552, 6.276, 5.275], [-1.55, 0.891, 5.28], [-0.002, 3.59, 5.258], [1.547, 6.277, 5.28], [-6.205, 3.573, 7.148], [3.115, 3.598, 7.147], [-0.014, 3.588, 7.148], [-1.552, 6.276, 7.174], [-3.092, 3.597, 7.19], [1.537, 6.283, 7.189], [-1.55, 0.88, 7.19], [1.554, 2.69, 7.69], [3.087, 5.376, 7.746], [-4.651, 2.708, 7.747], [-1.54, 2.675, 7.748], [-3.106, 5.407, 7.782], [-1.528, 8.057, 7.781], [-0.022, 5.365, 7.782], [1.556, 2.687, 9.536], [3.025, 5.389, 9.648], [-4.611, 2.754, 9.65], [-1.521, 2.616, 9.65], [-7.703, 2.695, 9.693], [-3.141, 5.433, 9.694], [-0.024, 5.321, 9.693], [-1.565, 0.823, 10.208], [-3.037, 3.615, 10.212], [1.496, 6.323, 10.211], [0.014, 3.521, 10.313], [3.046, 3.608, 10.315], [-6.164, 3.627, 10.312], [-1.549, 6.276, 10.473], [0.549, 6.9, 12.198], [-2.088, 4.131, 12.205], [4.597, 5.127, 12.208], [1.534, 2.698, 12.23], [-3.12, 1.804, 14.016], [0.054, 4.544, 14.193], [-7.081, 3.176, 14.174], [-3.883, 5.751, 14.183], [-4.706, 3.538, 14.437], [-0.82, 2.305, 14.444], [2.385, 4.94, 14.428], [-1.564, 6.285, 14.558], [0.781, 6.72, 16.405], [4.633, 5.401, 16.415], [-2.365, 4.031, 16.411], [1.529, 2.7, 16.396], [-3.126, 1.799, 18.476], [2.312, 4.937, 18.518], [-7.011, 3.144, 18.472], [-1.571, 6.281, 18.49], [-0.019, 4.492, 18.463], [-0.791, 2.252, 18.498], [-3.904, 5.83, 18.475], [-4.68, 3.591, 18.485], [0.752, 6.731, 20.567], [4.645, 5.389, 20.56], [-2.345, 4.042, 20.572], [1.536, 2.692, 20.565], [-3.118, 1.792, 22.617], [2.313, 4.937, 22.625], [-7.006, 3.144, 22.643], [-1.575, 6.292, 22.63], [-0.021, 4.497, 22.65], [-0.785, 2.247, 22.641], [-3.908, 5.834, 22.637], [-4.674, 3.587, 22.636]]}}, {"contact_face": "(10-11)", "contact_strains_percent": [-0.8, -2.1], "area_angstrom2": 66.8, "formula": "Al72Ga27N72Y16", "electron_barrier_eV": 2.12, "hole_barrier_eV": 3.49, "interface_energy_J_per_m2": 1.76, "rough_electron_barrier_at_the_opposite_face_eV": 2.11, "k_mesh": [4, 4, 1], "largest_force_eV_per_angstrom": 0.117, "relaxation_settled": true, "thickest_mixed_layer_angstrom": 0.0, "contact_atoms": 43, "contact_atoms_over_3.6_angstrom_from_the_semiconductors": 27, "structure_from_the_learned_potential": {"lattice_angstrom": [[6.212, 5.38, 0.0], [-6.212, 5.38, 0.0], [-0.332, -0.012, 36.204]], "species": ["Y", "Y", "Y", "Ga", "Ga", "Ga", "Y", "Y", "Y", "Ga", "Ga", "Ga", "Ga", "Ga", "Ga", "Al", "Al", "Al", "Al", "Al", "Al", "Al", "Al", "N", "N", "N", "N", "N", "N", "N", "N", "Al", "Al", "Al", "Al", "Al", "Al", "Al", "Al", "N", "N", "N", "N", "N", "N", "N", "N", "Al", "Al", "Al", "Al", "Al", "Al", "Al", "Al", "N", "N", "N", "N", "N", "N", "N", "N", "Al", "Al", "Al", "Al", "Al", "Al", "Al", "Al", "N", "N", "N", "N", "N", "N", "N", "N", "Al", "Al", "Al", "Al", "Al", "Al", "Al", "Al", "N", "N", "N", "N", "N", "N", "N", "N", "Al", "Al", "Al", "Al", "Al", "Al", "Al", "Al", "N", "N", "N", "N", "N", "N", "N", "N", "Al", "Al", "Al", "Al", "Al", "Al", "Al", "Al", "N", "N", "N", "N", "N", "N", "N", "N", "Al", "Al", "Al", "Al", "Al", "Al", "Al", "Al", "N", "N", "N", "N", "N", "N", "N", "N", "Al", "Al", "Al", "Al", "Al", "Al", "Al", "Al", "N", "N", "N", "N", "N", "N", "N", "N", "Y", "Y", "Y", "Y", "Ga", "Ga", "Ga", "Ga", "Ga", "Ga", "Y", "Y", "Y", "Ga", "Ga", "Ga", "Ga", "Ga", "Ga", "Y", "Y", "Y", "Ga", "Ga", "Ga", "Ga", "Ga", "Ga"], "cartesian_positions_angstrom": [[-1.079, 6.764, -15.673], [1.083, 1.382, -15.673], [3.114, 6.791, -15.534], [-3.103, 4.603, -15.277], [1.051, 4.664, -15.242], [5.17, 4.655, -15.244], [-0.901, 3.658, -13.086], [0.916, 9.036, -13.088], [3.113, 3.578, -13.046], [-3.098, 5.675, -13.031], [1.109, 5.805, -12.926], [5.12, 5.802, -12.928], [-1.053, 6.966, -12.668], [1.071, 1.589, -12.671], [3.115, 7.216, -12.442], [-1.494, 8.033, -10.327], [1.499, 2.653, -10.329], [3.108, 5.435, -10.282], [-3.105, 5.372, -10.257], [0.013, 0.03, -10.256], [-0.009, 5.411, -10.256], [-1.644, 2.639, -10.134], [1.648, 8.018, -10.126], [3.107, 3.588, -9.85], [0.057, 8.966, -9.747], [-0.052, 3.587, -9.748], [-1.567, 6.269, -9.641], [-4.644, 6.27, -9.64], [4.674, 6.238, -9.598], [1.542, 6.238, -9.597], [-3.103, 3.626, -9.55], [3.107, 3.588, -7.812], [0.012, 8.97, -7.761], [-0.011, 3.591, -7.762], [-1.559, 6.276, -7.733], [-4.651, 6.277, -7.732], [4.666, 6.257, -7.696], [1.547, 6.258, -7.696], [-3.104, 3.607, -7.662], [-1.554, 8.085, -7.224], [1.556, 2.707, -7.225], [3.106, 5.356, -7.182], [-0.013, 5.368, -7.172], [-6.196, 5.368, -7.172], [1.546, 8.063, -7.172], [-1.543, 2.682, -7.171], [-3.105, 5.399, -7.14], [-3.105, 5.391, -5.24], [-1.554, 8.076, -5.278], [-1.546, 2.687, -5.251], [-0.005, 5.374, -5.255], [1.548, 8.066, -5.251], [0.006, -0.005, -5.256], [1.556, 2.696, -5.279], [3.107, 5.367, -5.26], [-4.663, 6.285, -4.692], [3.106, 3.58, -4.695], [-3.106, 3.586, -4.695], [-1.548, 6.286, -4.692], [-0.003, 8.962, -4.692], [4.659, 6.27, -4.696], [0.004, 3.582, -4.691], [1.554, 6.27, -4.696], [-4.659, 6.276, -2.781], [3.106, 3.586, -2.781], [-3.106, 3.586, -2.781], [-1.553, 6.276, -2.781], [0.0, 8.966, -2.781], [4.659, 6.276, -2.781], [0.0, 3.586, -2.781], [1.553, 6.276, -2.781], [-3.106, 5.38, -2.193], [-1.553, 8.069, -2.193], [-1.553, 2.69, -2.193], [0.0, 5.38, -2.193], [1.553, 8.069, -2.193], [0.0, 0.0, -2.193], [1.553, 2.69, -2.193], [3.106, 5.38, -2.193], [-3.106, 5.38, -0.294], [-1.553, 8.069, -0.294], [-1.553, 2.69, -0.294], [0.0, 5.38, -0.294], [1.553, 8.069, -0.294], [0.0, 0.0, -0.294], [1.553, 2.69, -0.294], [3.106, 5.38, -0.294], [-4.659, 6.276, 0.294], [3.106, 3.586, 0.294], [-3.106, 3.586, 0.294], [-1.553, 6.276, 0.294], [0.0, 8.966, 0.294], [4.659, 6.276, 0.294], [0.0, 3.586, 0.294], [1.553, 6.276, 0.294], [-4.659, 6.276, 2.193], [3.106, 3.586, 2.193], [-3.106, 3.586, 2.193], [-1.553, 6.276, 2.193], [0.0, 8.966, 2.193], [4.659, 6.276, 2.193], [0.0, 3.586, 2.193], [1.553, 6.276, 2.193], [-3.106, 5.38, 2.781], [-1.553, 8.069, 2.781], [-1.553, 2.69, 2.781], [0.0, 5.38, 2.781], [1.553, 8.069, 2.781], [0.0, 0.0, 2.781], [1.553, 2.69, 2.781], [3.106, 5.38, 2.781], [-3.106, 5.382, 4.675], [-1.554, 8.071, 4.671], [-1.552, 2.693, 4.668], [0.001, 5.38, 4.671], [1.555, 8.071, 4.666], [0.005, -0.004, 4.674], [1.553, 2.686, 4.674], [3.104, 5.376, 4.673], [-4.658, 6.274, 5.292], [3.104, 3.582, 5.29], [-3.108, 3.587, 5.285], [-1.552, 6.279, 5.279], [0.003, 8.957, 5.288], [4.66, 6.277, 5.262], [0.001, 3.586, 5.282], [1.551, 6.283, 5.277], [4.658, 6.276, 7.131], [1.55, 6.294, 7.155], [-1.548, 6.282, 7.157], [0.008, 3.582, 7.166], [-3.104, 3.594, 7.168], [0.006, 8.949, 7.172], [3.087, 3.576, 7.18], [-4.659, 6.276, 7.185], [3.102, 5.392, 7.739], [-0.019, 10.739, 7.753], [0.003, 5.384, 7.766], [-3.085, 5.387, 7.78], [-1.555, 2.684, 7.773], [-1.554, 8.069, 7.806], [1.538, 2.682, 7.813], [1.57, 8.074, 7.832], [3.095, 5.408, 9.586], [-0.027, 10.732, 9.608], [0.029, 5.363, 9.625], [-1.547, 2.676, 9.635], [-3.076, 5.422, 9.654], [-1.622, 8.119, 9.675], [1.646, 8.067, 9.73], [1.508, 2.638, 9.736], [-4.681, 6.19, 10.239], [4.65, 6.266, 10.256], [3.051, 3.632, 10.268], [-0.036, 3.61, 10.35], [1.533, 6.25, 10.363], [-1.501, 6.284, 10.394], [0.036, 8.931, 10.41], [-3.044, 3.661, 10.392], [-0.2, 7.277, 12.02], [-1.463, 4.127, 12.144], [-4.903, 4.937, 12.159], [2.267, 4.599, 12.188], [4.758, 6.373, 12.294], [0.717, 2.132, 13.239], [2.618, 7.444, 13.26], [-1.315, 9.587, 13.939], [0.628, 4.266, 14.596], [-3.404, 4.247, 14.642], [-3.341, 7.554, 15.088], [-1.422, 2.154, 15.344], [0.68, 7.598, 15.312], [2.831, 5.287, 15.282], [-5.568, 5.347, 15.263], [-1.368, 5.335, 15.363], [0.707, 1.252, 17.414], [-1.378, 6.676, 17.426], [2.775, 6.558, 17.486], [-3.446, 4.46, 17.805], [0.663, 4.454, 17.804], [4.89, 4.47, 17.798], [-3.45, 7.718, 18.094], [0.714, 7.619, 18.222], [-1.374, 2.253, 18.232], [0.69, 8.938, 20.218], [-1.344, 3.564, 20.226], [2.777, 3.596, 20.172]]}, "structure_relaxed_in_r2scan": {"lattice_angstrom": [[6.212, 5.38, 0.0], [-6.212, 5.38, 0.0], [-0.325, 0.15, 36.23]], "species": ["Y", "Y", "Y", "Ga", "Ga", "Ga", "Y", "Y", "Y", "Ga", "Ga", "Ga", "Ga", "Ga", "Ga", "Al", "Al", "Al", "Al", "Al", "Al", "Al", "Al", "N", "N", "N", "N", "N", "N", "N", "N", "Al", "Al", "Al", "Al", "Al", "Al", "Al", "Al", "N", "N", "N", "N", "N", "N", "N", "N", "Al", "Al", "Al", "Al", "Al", "Al", "Al", "Al", "N", "N", "N", "N", "N", "N", "N", "N", "Al", "Al", "Al", "Al", "Al", "Al", "Al", "Al", "N", "N", "N", "N", "N", "N", "N", "N", "Al", "Al", "Al", "Al", "Al", "Al", "Al", "Al", "N", "N", "N", "N", "N", "N", "N", "N", "Al", "Al", "Al", "Al", "Al", "Al", "Al", "Al", "N", "N", "N", "N", "N", "N", "N", "N", "Al", "Al", "Al", "Al", "Al", "Al", "Al", "Al", "N", "N", "N", "N", "N", "N", "N", "N", "Al", "Al", "Al", "Al", "Al", "Al", "Al", "Al", "N", "N", "N", "N", "N", "N", "N", "N", "Al", "Al", "Al", "Al", "Al", "Al", "Al", "Al", "N", "N", "N", "N", "N", "N", "N", "N", "Y", "Y", "Y", "Y", "Ga", "Ga", "Ga", "Ga", "Ga", "Ga", "Y", "Y", "Y", "Ga", "Ga", "Ga", "Ga", "Ga", "Ga", "Y", "Y", "Y", "Ga", "Ga", "Ga", "Ga", "Ga", "Ga"], "cartesian_positions_angstrom": [[-1.06, 6.723, -15.658], [1.029, 1.334, -15.676], [3.096, 6.72, -15.582], [-3.119, 4.541, -15.279], [1.018, 4.506, -15.209], [5.166, 4.512, -15.208], [-1.034, 3.685, -13.16], [1.01, 9.059, -13.158], [3.099, 3.718, -13.051], [-3.118, 5.813, -13.072], [1.012, 5.865, -13.018], [5.183, 5.868, -13.001], [-1.065, 7.094, -12.698], [1.044, 1.728, -12.707], [3.094, 7.105, -12.427], [-1.497, 8.04, -10.319], [1.495, 2.659, -10.32], [3.106, 5.468, -10.288], [-3.103, 5.36, -10.297], [-0.006, 0.016, -10.296], [0.005, 5.393, -10.296], [-1.621, 2.636, -10.219], [1.623, 8.014, -10.216], [3.106, 3.601, -9.836], [0.039, 8.965, -9.708], [-0.039, 3.584, -9.707], [-1.557, 6.263, -9.661], [-4.651, 6.262, -9.664], [4.682, 6.25, -9.593], [1.528, 6.249, -9.592], [-3.105, 3.606, -9.593], [3.105, 3.592, -7.837], [0.017, 8.972, -7.778], [-0.015, 3.592, -7.778], [-1.558, 6.272, -7.764], [-4.653, 6.27, -7.766], [4.67, 6.265, -7.72], [1.542, 6.262, -7.72], [-3.106, 3.602, -7.715], [-1.557, 8.083, -7.211], [1.558, 2.7, -7.21], [3.108, 5.36, -7.17], [-0.016, 5.371, -7.153], [-6.197, 5.372, -7.153], [1.552, 8.064, -7.155], [-1.551, 2.687, -7.154], [-3.105, 5.395, -7.14], [-3.106, 5.387, -5.254], [-1.554, 8.074, -5.289], [-1.548, 2.689, -5.259], [-0.005, 5.378, -5.261], [1.548, 8.069, -5.26], [0.006, -0.002, -5.261], [1.554, 2.696, -5.288], [3.106, 5.366, -5.268], [-4.659, 6.286, -4.682], [3.107, 3.578, -4.686], [-3.106, 3.586, -4.68], [-1.552, 6.285, -4.682], [-0.004, 8.965, -4.68], [4.656, 6.271, -4.684], [0.003, 3.585, -4.68], [1.556, 6.273, -4.684], [-4.659, 6.276, -2.781], [3.106, 3.586, -2.781], [-3.106, 3.586, -2.781], [-1.553, 6.276, -2.781], [0.0, 8.966, -2.781], [4.659, 6.276, -2.781], [0.0, 3.586, -2.781], [1.553, 6.276, -2.781], [-3.106, 5.38, -2.193], [-1.553, 8.069, -2.193], [-1.553, 2.69, -2.193], [0.0, 5.38, -2.193], [1.553, 8.069, -2.193], [0.0, 0.0, -2.193], [1.553, 2.69, -2.193], [3.106, 5.38, -2.193], [-3.106, 5.38, -0.294], [-1.553, 8.069, -0.294], [-1.553, 2.69, -0.294], [0.0, 5.38, -0.294], [1.553, 8.069, -0.294], [0.0, 0.0, -0.294], [1.553, 2.69, -0.294], [3.106, 5.38, -0.294], [-4.659, 6.276, 0.294], [3.106, 3.586, 0.294], [-3.106, 3.586, 0.294], [-1.553, 6.276, 0.294], [0.0, 8.966, 0.294], [4.659, 6.276, 0.294], [0.0, 3.586, 0.294], [1.553, 6.276, 0.294], [-4.659, 6.276, 2.193], [3.106, 3.586, 2.193], [-3.106, 3.586, 2.193], [-1.553, 6.276, 2.193], [0.0, 8.966, 2.193], [4.659, 6.276, 2.193], [0.0, 3.586, 2.193], [1.553, 6.276, 2.193], [-3.106, 5.38, 2.781], [-1.553, 8.069, 2.781], [-1.553, 2.69, 2.781], [0.0, 5.38, 2.781], [1.553, 8.069, 2.781], [0.0, 0.0, 2.781], [1.553, 2.69, 2.781], [3.106, 5.38, 2.781], [-3.108, 5.381, 4.684], [-1.554, 8.07, 4.68], [-1.552, 2.692, 4.678], [0.001, 5.382, 4.679], [1.554, 8.07, 4.674], [0.005, -0.003, 4.683], [1.552, 2.685, 4.684], [3.104, 5.375, 4.682], [-4.659, 6.274, 5.286], [3.105, 3.581, 5.282], [-3.108, 3.585, 5.274], [-1.552, 6.279, 5.27], [0.003, 8.958, 5.277], [4.66, 6.276, 5.256], [0.001, 3.589, 5.271], [1.553, 6.283, 5.269], [4.661, 6.275, 7.14], [1.548, 6.294, 7.162], [-1.546, 6.282, 7.164], [0.009, 3.581, 7.172], [-3.102, 3.596, 7.175], [0.006, 8.946, 7.176], [3.085, 3.574, 7.189], [-4.659, 6.276, 7.199], [3.1, 5.393, 7.713], [-0.018, 10.734, 7.733], [0.003, 5.383, 7.746], [-3.083, 5.388, 7.758], [-1.553, 2.685, 7.741], [-1.554, 8.07, 7.784], [1.537, 2.682, 7.793], [1.57, 8.075, 7.806], [3.096, 5.409, 9.576], [-0.03, 10.726, 9.61], [0.028, 5.362, 9.632], [-1.546, 2.675, 9.626], [-3.075, 5.418, 9.658], [-1.618, 8.114, 9.674], [1.635, 8.068, 9.734], [1.509, 2.64, 9.748], [-4.681, 6.19, 10.192], [4.648, 6.266, 10.213], [3.054, 3.635, 10.224], [-0.041, 3.606, 10.289], [1.543, 6.245, 10.327], [-1.498, 6.283, 10.35], [0.03, 8.932, 10.366], [-3.042, 3.65, 10.321], [-0.245, 7.294, 12.055], [-1.49, 4.135, 12.158], [-4.956, 5.02, 12.204], [2.324, 4.636, 12.194], [4.768, 6.397, 12.286], [0.717, 2.199, 13.244], [2.603, 7.485, 13.258], [-1.33, 9.601, 13.983], [0.545, 4.45, 14.426], [-3.381, 4.336, 14.533], [-3.366, 7.493, 15.126], [-1.412, 2.116, 15.314], [0.663, 7.547, 15.32], [2.804, 5.181, 15.334], [-5.567, 5.237, 15.356], [-1.399, 5.143, 15.652], [0.695, 1.354, 17.359], [-1.382, 6.771, 17.426], [2.773, 6.668, 17.415], [-3.485, 4.485, 17.813], [0.71, 4.486, 17.808], [4.855, 4.499, 17.798], [-3.465, 7.607, 18.257], [0.717, 7.582, 18.288], [-1.383, 2.233, 18.27], [0.699, 9.109, 20.135], [-1.377, 3.731, 20.128], [2.766, 3.768, 20.122]]}}, {"contact_face": "(11-20)", "contact_strains_percent": [-0.7, -1.6], "area_angstrom2": 58.5, "formula": "Al63Ga26N63Y15", "electron_barrier_eV": 2.55, "hole_barrier_eV": 3.06, "interface_energy_J_per_m2": 1.8, "rough_electron_barrier_at_the_opposite_face_eV": 2.25, "k_mesh": [4, 4, 1], "largest_force_eV_per_angstrom": 0.05, "relaxation_settled": true, "thickest_mixed_layer_angstrom": 0.0, "contact_atoms": 41, "contact_atoms_over_3.6_angstrom_from_the_semiconductors": 30, "structure_from_the_learned_potential": {"lattice_angstrom": [[6.212, 5.38, 0.0], [-7.765, 2.69, 0.0], [-3.942, -2.256, 37.914]], "species": ["Y", "Y", "Ga", "Ga", "Ga", "Ga", "Y", "Y", "Ga", "Ga", "Ga", "Ga", "Ga", "Al", "Al", "Al", "Al", "Al", "Al", "Al", "N", "N", "N", "N", "N", "N", "N", "Al", "Al", "Al", "Al", "Al", "Al", "Al", "N", "N", "N", "N", "N", "N", "N", "Al", "Al", "Al", "Al", "Al", "Al", "Al", "N", "N", "N", "N", "N", "N", "N", "Al", "Al", "Al", "Al", "Al", "Al", "Al", "N", "N", "N", "N", "N", "N", "N", "Al", "Al", "Al", "Al", "Al", "Al", "Al", "N", "N", "N", "N", "N", "N", "N", "Al", "Al", "Al", "Al", "Al", "Al", "Al", "N", "N", "N", "N", "N", "N", "N", "Al", "Al", "Al", "Al", "Al", "Al", "Al", "N", "N", "N", "N", "N", "N", "N", "Al", "Al", "Al", "Al", "Al", "Al", "Al", "N", "N", "N", "N", "N", "N", "N", "Al", "Al", "Al", "Al", "Al", "Al", "Al", "N", "N", "N", "N", "N", "N", "N", "Y", "Y", "Y", "Ga", "Ga", "Ga", "Ga", "Ga", "Y", "Y", "Ga", "Ga", "Ga", "Ga", "Y", "Y", "Ga", "Ga", "Ga", "Ga", "Y", "Y", "Ga", "Ga", "Ga", "Ga", "Y", "Y"], "cartesian_positions_angstrom": [[-5.315, 4.163, -15.332], [-2.23, 6.877, -15.202], [-2.198, 3.8, -15.106], [-0.648, 1.874, -15.094], [2.488, 4.596, -15.034], [0.796, 6.386, -15.038], [-3.188, 1.739, -13.237], [0.296, 3.855, -13.1], [-2.639, 4.83, -12.861], [-0.222, 0.838, -12.824], [3.574, 4.216, -12.742], [-0.205, 6.836, -12.713], [-5.258, 4.15, -12.445], [-1.558, 2.682, -10.313], [-0.005, 5.477, -10.285], [3.112, 5.335, -10.242], [1.623, 2.626, -10.256], [-4.678, 2.739, -10.25], [-3.124, 5.352, -10.225], [0.004, 0.023, -10.195], [0.032, 3.613, -9.849], [1.58, 6.3, -9.696], [-1.586, 6.29, -9.682], [-1.565, 0.902, -9.674], [-3.084, 3.569, -9.646], [3.115, 3.566, -9.609], [-6.24, 3.565, -9.563], [0.009, 3.592, -7.795], [1.564, 6.286, -7.754], [-1.557, 0.9, -7.737], [-1.565, 6.276, -7.737], [-3.1, 3.577, -7.732], [3.108, 3.584, -7.708], [-6.217, 3.58, -7.683], [0.003, 5.377, -7.222], [-1.53, 2.696, -7.201], [1.539, 2.701, -7.18], [3.105, 5.386, -7.176], [-3.103, 5.37, -7.169], [-4.651, 2.684, -7.163], [6.196, 5.371, -7.165], [-4.654, 2.686, -5.252], [-3.103, 5.375, -5.254], [-1.543, 2.693, -5.268], [0.002, 5.377, -5.276], [-0.006, -0.004, -5.252], [1.547, 2.697, -5.258], [3.106, 5.383, -5.258], [-6.213, 3.588, -4.696], [3.106, 3.586, -4.693], [-3.1, 3.582, -4.69], [-1.549, 6.272, -4.693], [-1.555, 0.901, -4.69], [-0.001, 3.591, -4.69], [1.549, 6.272, -4.691], [-6.212, 3.586, -2.781], [3.106, 3.586, -2.781], [-3.106, 3.586, -2.781], [-1.553, 6.276, -2.781], [-1.553, 0.897, -2.781], [0.0, 3.586, -2.781], [1.553, 6.276, -2.781], [-4.659, 2.69, -2.193], [-3.106, 5.38, -2.193], [-1.553, 2.69, -2.193], [0.0, 5.38, -2.193], [0.0, 0.0, -2.193], [1.553, 2.69, -2.193], [3.106, 5.38, -2.193], [-4.659, 2.69, -0.294], [-3.106, 5.38, -0.294], [-1.553, 2.69, -0.294], [0.0, 5.38, -0.294], [0.0, 0.0, -0.294], [1.553, 2.69, -0.294], [3.106, 5.38, -0.294], [-6.212, 3.586, 0.294], [3.106, 3.586, 0.294], [-3.106, 3.586, 0.294], [-1.553, 6.276, 0.294], [-1.553, 0.897, 0.294], [0.0, 3.586, 0.294], [1.553, 6.276, 0.294], [-6.212, 3.586, 2.193], [3.106, 3.586, 2.193], [-3.106, 3.586, 2.193], [-1.553, 6.276, 2.193], [-1.553, 0.897, 2.193], [0.0, 3.586, 2.193], [1.553, 6.276, 2.193], [-4.659, 2.69, 2.781], [-3.106, 5.38, 2.781], [-1.553, 2.69, 2.781], [0.0, 5.38, 2.781], [0.0, 0.0, 2.781], [1.553, 2.69, 2.781], [3.106, 5.38, 2.781], [-4.656, 2.693, 4.674], [-3.112, 5.376, 4.669], [-1.55, 2.694, 4.674], [0.005, 5.375, 4.674], [0.001, 0.0, 4.679], [1.555, 2.694, 4.674], [3.104, 5.377, 4.674], [-6.207, 3.595, 5.274], [3.106, 3.583, 5.298], [-3.103, 3.588, 5.288], [-1.557, 6.262, 5.26], [-1.56, 0.901, 5.266], [0.004, 3.584, 5.295], [1.555, 6.28, 5.28], [-1.56, 6.239, 7.133], [-1.572, 0.906, 7.144], [-6.204, 3.615, 7.157], [1.563, 6.289, 7.166], [-3.101, 3.59, 7.178], [0.009, 3.584, 7.192], [3.1, 3.576, 7.196], [-1.559, 8.048, 7.658], [0.011, 5.394, 7.767], [-4.663, 2.71, 7.779], [3.109, 5.374, 7.783], [-1.554, 2.688, 7.794], [-3.105, 5.371, 7.83], [1.549, 2.698, 7.845], [-1.559, 7.975, 9.465], [0.084, 5.429, 9.638], [-4.706, 2.754, 9.655], [3.121, 5.376, 9.667], [-1.543, 2.681, 9.686], [-3.111, 5.34, 9.736], [1.497, 2.703, 9.786], [-6.32, 3.554, 10.271], [-1.51, 0.858, 10.272], [1.612, 6.338, 10.299], [-1.522, 6.265, 10.331], [3.1, 3.577, 10.346], [-0.052, 3.658, 10.354], [-3.091, 3.538, 10.44], [-0.062, 0.536, 12.013], [-1.155, 4.719, 12.135], [-3.654, 1.852, 12.208], [3.506, 3.888, 12.259], [-0.003, 6.942, 14.112], [1.536, 4.884, 14.095], [-1.346, 2.329, 14.168], [-3.194, 4.157, 14.266], [1.665, 1.921, 14.658], [4.69, 4.577, 14.716], [-0.726, 1.514, 16.459], [2.314, 4.202, 16.435], [-0.664, 7.706, 16.446], [-3.815, 5.014, 16.514], [-0.745, 4.616, 16.435], [-3.826, 1.898, 16.432], [-3.063, 4.143, 18.618], [0.06, 6.856, 18.58], [-1.488, 2.363, 18.581], [1.59, 5.044, 18.579], [4.712, 4.605, 18.611], [1.602, 1.915, 18.542], [2.32, 4.115, 20.665], [-0.69, 1.536, 20.696], [-3.875, 4.981, 20.712], [-0.651, 7.796, 20.665], [-3.774, 1.862, 20.734], [-0.776, 4.652, 20.75]]}, "structure_relaxed_in_r2scan": {"lattice_angstrom": [[6.212, 5.38, 0.0], [-7.765, 2.69, 0.0], [-3.949, -2.28, 37.918]], "species": ["Y", "Y", "Ga", "Ga", "Ga", "Ga", "Y", "Y", "Ga", "Ga", "Ga", "Ga", "Ga", "Al", "Al", "Al", "Al", "Al", "Al", "Al", "N", "N", "N", "N", "N", "N", "N", "Al", "Al", "Al", "Al", "Al", "Al", "Al", "N", "N", "N", "N", "N", "N", "N", "Al", "Al", "Al", "Al", "Al", "Al", "Al", "N", "N", "N", "N", "N", "N", "N", "Al", "Al", "Al", "Al", "Al", "Al", "Al", "N", "N", "N", "N", "N", "N", "N", "Al", "Al", "Al", "Al", "Al", "Al", "Al", "N", "N", "N", "N", "N", "N", "N", "Al", "Al", "Al", "Al", "Al", "Al", "Al", "N", "N", "N", "N", "N", "N", "N", "Al", "Al", "Al", "Al", "Al", "Al", "Al", "N", "N", "N", "N", "N", "N", "N", "Al", "Al", "Al", "Al", "Al", "Al", "Al", "N", "N", "N", "N", "N", "N", "N", "Al", "Al", "Al", "Al", "Al", "Al", "Al", "N", "N", "N", "N", "N", "N", "N", "Y", "Y", "Y", "Ga", "Ga", "Ga", "Ga", "Ga", "Y", "Y", "Ga", "Ga", "Ga", "Ga", "Y", "Y", "Ga", "Ga", "Ga", "Ga", "Y", "Y", "Ga", "Ga", "Ga", "Ga", "Y", "Y"], "cartesian_positions_angstrom": [[-5.334, 4.146, -15.324], [-2.244, 6.87, -15.249], [-2.228, 3.775, -15.117], [-0.65, 1.878, -15.108], [2.481, 4.596, -15.042], [0.783, 6.37, -15.042], [-3.198, 1.747, -13.228], [0.265, 3.832, -13.097], [-2.626, 4.849, -12.855], [-0.233, 0.8, -12.825], [3.588, 4.239, -12.765], [-0.194, 6.824, -12.737], [-5.248, 4.159, -12.453], [-1.548, 2.687, -10.33], [-0.008, 5.492, -10.342], [3.111, 5.322, -10.27], [1.636, 2.612, -10.27], [-4.696, 2.75, -10.248], [-3.113, 5.342, -10.278], [-0.008, 0.033, -10.246], [0.04, 3.619, -9.836], [1.58, 6.297, -9.696], [-1.586, 6.297, -9.684], [-1.576, 0.903, -9.668], [-3.085, 3.565, -9.641], [3.127, 3.562, -9.607], [-6.256, 3.561, -9.549], [0.012, 3.596, -7.828], [1.562, 6.284, -7.779], [-1.559, 0.898, -7.76], [-1.566, 6.279, -7.771], [-3.098, 3.579, -7.75], [3.113, 3.582, -7.73], [-6.227, 3.579, -7.693], [0.001, 5.378, -7.212], [-1.528, 2.697, -7.192], [1.54, 2.703, -7.17], [3.102, 5.385, -7.166], [-3.1, 5.37, -7.158], [-4.653, 2.685, -7.155], [6.19, 5.368, -7.148], [-4.654, 2.685, -5.261], [-3.102, 5.376, -5.263], [-1.542, 2.693, -5.279], [0.0, 5.378, -5.289], [-0.009, -0.006, -5.258], [1.546, 2.698, -5.268], [3.104, 5.384, -5.268], [-6.213, 3.588, -4.687], [3.107, 3.587, -4.683], [-3.1, 3.582, -4.682], [-1.549, 6.271, -4.68], [-1.556, 0.902, -4.68], [-0.001, 3.593, -4.681], [1.548, 6.272, -4.682], [-6.212, 3.586, -2.781], [3.106, 3.586, -2.781], [-3.106, 3.586, -2.781], [-1.553, 6.276, -2.781], [-1.553, 0.897, -2.781], [0.0, 3.586, -2.781], [1.553, 6.276, -2.781], [-4.659, 2.69, -2.193], [-3.106, 5.38, -2.193], [-1.553, 2.69, -2.193], [0.0, 5.38, -2.193], [0.0, 0.0, -2.193], [1.553, 2.69, -2.193], [3.106, 5.38, -2.193], [-4.659, 2.69, -0.294], [-3.106, 5.38, -0.294], [-1.553, 2.69, -0.294], [0.0, 5.38, -0.294], [0.0, 0.0, -0.294], [1.553, 2.69, -0.294], [3.106, 5.38, -0.294], [-6.212, 3.586, 0.294], [3.106, 3.586, 0.294], [-3.106, 3.586, 0.294], [-1.553, 6.276, 0.294], [-1.553, 0.897, 0.294], [0.0, 3.586, 0.294], [1.553, 6.276, 0.294], [-6.212, 3.586, 2.193], [3.106, 3.586, 2.193], [-3.106, 3.586, 2.193], [-1.553, 6.276, 2.193], [-1.553, 0.897, 2.193], [0.0, 3.586, 2.193], [1.553, 6.276, 2.193], [-4.659, 2.69, 2.781], [-3.106, 5.38, 2.781], [-1.553, 2.69, 2.781], [0.0, 5.38, 2.781], [0.0, 0.0, 2.781], [1.553, 2.69, 2.781], [3.106, 5.38, 2.781], [-4.656, 2.693, 4.682], [-3.113, 5.377, 4.676], [-1.551, 2.695, 4.683], [0.004, 5.375, 4.682], [0.0, -0.0, 4.688], [1.554, 2.695, 4.681], [3.104, 5.377, 4.683], [-6.207, 3.596, 5.263], [3.107, 3.583, 5.287], [-3.104, 3.59, 5.276], [-1.557, 6.262, 5.252], [-1.56, 0.902, 5.257], [0.004, 3.585, 5.284], [1.554, 6.281, 5.27], [-1.559, 6.239, 7.138], [-1.574, 0.906, 7.15], [-6.202, 3.616, 7.16], [1.562, 6.288, 7.173], [-3.1, 3.592, 7.181], [0.008, 3.586, 7.198], [3.1, 3.578, 7.201], [-1.557, 8.051, 7.632], [0.011, 5.394, 7.747], [-4.66, 2.711, 7.755], [3.106, 5.374, 7.763], [-1.555, 2.689, 7.768], [-3.105, 5.373, 7.806], [1.548, 2.697, 7.818], [-1.552, 7.985, 9.449], [0.077, 5.434, 9.64], [-4.702, 2.756, 9.651], [3.121, 5.378, 9.671], [-1.546, 2.68, 9.685], [-3.103, 5.346, 9.738], [1.495, 2.702, 9.785], [-6.316, 3.554, 10.239], [-1.504, 0.858, 10.216], [1.612, 6.341, 10.261], [-1.518, 6.277, 10.292], [3.1, 3.579, 10.316], [-0.052, 3.659, 10.311], [-3.094, 3.542, 10.391], [-0.086, 0.476, 11.999], [-1.138, 4.701, 12.162], [-3.71, 1.853, 12.235], [3.485, 3.863, 12.252], [-0.062, 6.889, 14.093], [1.534, 4.877, 14.092], [-1.33, 2.311, 14.138], [-3.193, 4.095, 14.268], [1.66, 1.88, 14.652], [4.663, 4.543, 14.692], [-0.767, 1.463, 16.444], [2.275, 4.138, 16.428], [-0.657, 7.685, 16.432], [-3.803, 4.994, 16.506], [-0.751, 4.571, 16.403], [-3.848, 1.858, 16.405], [-3.105, 4.08, 18.597], [-0.006, 6.778, 18.561], [-1.481, 2.357, 18.569], [1.611, 5.041, 18.558], [4.696, 4.572, 18.572], [1.581, 1.88, 18.532], [2.288, 4.082, 20.649], [-0.743, 1.459, 20.681], [-3.858, 4.982, 20.688], [-0.658, 7.75, 20.648], [-3.807, 1.85, 20.71], [-0.785, 4.597, 20.73]]}}], "notes_on_the_results": {"notes": ["the search could add or remove atoms at the chemical potentials given, as if from a reservoir, and the interface energy includes what that gained; had the two crystals been their only source, with pure elements left over, the same cells would give 1.93 J/m², or less if those elements reacted in turn"]}, "run_times": ["structure search with the learned potential PET-MAD, 3 runs (167 to 187 atoms): 650 to 848 s each on 16 vCPUs (AMD EPYC).", "r²SCAN relaxation in our DFT code, 3 runs (167 to 187 atoms): 228 to 303 s each on 16 vCPUs (AMD EPYC).", "r²SCAN single point in our DFT code (174 atoms): 420 s on 16 vCPUs (AMD EPYC).", "r²SCAN single point in our DFT code, 2 runs (167 to 187 atoms): 144 to 234 s each on 16 vCPUs (AMD EPYC)."]}